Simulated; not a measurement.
{"formula": "MgSb2O2(PO4)2", "space_group": "P1", "property": "refractive index and optical absorption", "method": {"name": "r²SCAN by independent particles, moved to HSE06's gap, without excitons, local fields, phonons or spin–orbit coupling", "program": "dft", "known_error": "In our tests on 54 crystals with direct gaps over 1.2 eV, it missed the refractive index measured below the gap by 3% on average, while Abbe numbers were about a quarter too high, and absorption near the edge was often only half the measured."}, "notes": ["Local fields would lower the index and the absorption most for light polarised perpendicular to its layers. In our tests on four layered semiconductors, that index less the one within the layers was 0.2 to 0.6 too high, so a large birefringence may be half the real one, and a small one many times too small or of the wrong sign. If p, d or f levels of Sb form a band edge, spin–orbit coupling mixes them, which can shrink the spread between polarisations.", "The onsets share the error of HSE06's gap. In our tests on 31 oxides and halides of Zn, Cd, Ga, In, Ge, Sn or Sb, HSE06's gap was nearly always narrower than the measured one, by 0.55 eV on average.", "Coordinates of k are in the reciprocal axes of the conventional cell.", "The remaining notes are on the crystal's structure and ground state.", "The gap in r²SCAN is typically 20 to 30% too narrow, by our tests."], "caution": "The crystal's structure or ground state is in some doubt; see the notes after the results.", "structure": {"cell": {"a": 5.412, "b": 5.403, "c": 7.944, "alpha": 105.78, "beta": 108.21, "gamma": 93.18}, "sites": [["Mg", "1a", 0, 0, 0], ["Sb", "1a", 0.2627, 0.5949, 0.7933], ["Sb", "1a", 0.2805, 0.6499, 0.3492], ["P", "1a", 0.5624, 0.2006, 0.0175], ["P", "1a", 0.9112, 1.0099, 0.5657], ["O", "1a", 0.017, 0.8879, 0.7267], ["O", "1a", 0.0559, 0.9284, 0.4254], ["O", "1a", 0.1518, 0.6816, -0.0003], ["O", "1a", 0.342, 0.5389, 0.5716], ["O", "1a", 0.3587, 0.2132, 0.1107], ["O", "1a", 0.5015, 0.3497, 0.87], ["O", "1a", 0.5719, 0.9079, 0.9093], ["O", "1a", 0.6156, 0.9263, 0.4713], ["O", "1a", 0.8485, 0.2858, 0.1429], ["O", "1a", 0.9533, 0.3065, 0.6511]], "relaxed_in": "r²SCAN", "starting_structure": "a calculated one from the Materials Project"}, "values": {"refractive_index_at_long_wavelengths": 1.77, "electronic_permittivity": 3.12, "refractive_index_at_589_nm": 1.8, "refractive_index_at_589_nm_by_polarisation": {"at 34° from b": 1.76, "at 40° from a": 1.77, "at 4° from c": 1.88}, "birefringence_at_long_wavelengths": 0.092, "birefringence_at_589_nm": 0.117, "abbe_number": 27, "onset_of_direct_absorption_at_1_per_μm_eV": 4.06, "onset_above_band_gap_eV": 0.16, "onset_of_direct_absorption_at_10_per_μm_eV": 4.22, "direct_absorption_at_589_nm_per_μm": 0, "efficiency_of_an_ideal_solar_cell_0.5_μm_thick_by_direct_absorption_percent": 0.0}, "ground_state": {"method": "r²SCAN", "program": "dft", "energy_above_hull_meV_per_atom": 125, "magnetic_order": "none"}, "notes_on_the_results": {"notes": ["Every transition is moved up by 0.84 eV, which makes the least direct gap 4.06 eV, as in HSE06. The band gap in HSE06 is 3.91 eV, and without phonons nothing is absorbed between the two.", "The transition across r²SCAN's least direct gap, at the zone-boundary point k = (0, 0, 0.5), is allowed: its Kane energy 2|p|²/m is 2.03 eV, as a mean over polarisations.", "Some polarisation reaches 1 per μm at 4.06 eV, and at 4.87 eV all of them do, a spread of 0.81 eV. The first polarisation lies nearly perpendicular to the ab plane and the last at 45° from a, 77° apart.", "Up to 11 eV, the mean ε₂, smoothed by 0.1 eV, has peaks of 1.6 at 4.6 eV, 2.0 at 6.5 eV, 2.1 at 7.7 eV and 2.6 at 10.5 eV.", "The remaining notes are on the crystal's structure and ground state.", "Learned potentials relaxed some other structures of this formula and put them higher, and DFT didn't calculate them, so one may still be lower."]}, "run_times": {"this_property": ["HSE06 single point with band energies (15 atoms, 36 k-points, bands at 7 k-points): 23 s on 16 vCPUs (AMD EPYC).", "r²SCAN single point with independent-particle optics (15 atoms, 100 k-points, 101 bands, k·p interpolation between the k-points): 32 s on 16 vCPUs (AMD EPYC).", "r²SCAN single point with independent-particle optics (15 atoms, 100 k-points, 1 k-point for the optics, 24 empty bands): 14 s on 16 vCPUs (AMD EPYC).", "Together these used 18 vCPU-minutes."]}}